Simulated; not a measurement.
{"formula": "PtVO4", "space_group": "I4_1md", "property": "band gap", "method": {"name": "HSE06, without phonons or spin–orbit coupling, but for the values that name the coupling", "program": "dft", "known_error": "In our tests on seven magnetic oxides of Ti or V, HSE06's gap was 0.9 to 2.2 eV wider than the measured one."}, "notes": ["Whether the gap is direct is judged in the zone of the magnetic cell, which is twice as large as the crystal's primitive cell and folds its bands.", "HSE06 can hold up moments and open a false gap in a compound that is really a metal, as many with one d electron or a mixed valence are.", "That is with the moments along c, and is only an estimate, since a magnet's band edges may be other states in the two methods.", "The remaining notes are on the crystal's structure and ground state.", "r²SCAN can choose the wrong magnetic order, or give one to a crystal that really has none."], "values": {"band_gap_eV": 2.08, "gap_type": "indirect", "least_direct_gap_eV": 2.36, "band_gap_with_spin_orbit_eV": 2.06, "sizes_of_the_largest_moments_within_atomic_spheres_μB": {"V": 0.84}}, "structure": {"cell": {"a": 6.37, "c": 6.118}, "sites": [["Pt", "4a", 0, 0, 0], ["V", "4a", 0, 0, 0.4966], ["O", "8b", 0, 0.3026, 0.5043], ["O", "8b", 0, 0.3102, 0.9894]], "relaxed_in": "r²SCAN", "starting_structure": "a calculated one from the Open Quantum Materials Database"}, "ground_state": {"method": "r²SCAN", "program": "dft", "energy_above_hull_meV_per_atom": 36, "band_gap_eV": 0.7, "band_gap_with_spin_orbit_eV": 0.68, "magnetic_order": "antiferromagnetic"}, "notes_on_the_results": {"notes": ["The gap with spin–orbit coupling is HSE06's, less the 0.02 eV that the coupling takes from the gap in r²SCAN on this structure."]}, "run_times": {"this_property": ["HSE06 single point with band energies (24 atoms, 30 k-points, bands at 8 k-points, spin-polarised): 2.1 min on 16 vCPUs (AMD EPYC)."]}}